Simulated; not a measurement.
{"formula": "Ca2Au3Zn4In", "space_group": "P-4m2", "property": "optical response and colour of a metal", "method": {"name": "r²SCAN", "program": "dft", "known_error": "In our tests on 21 metals, its reflectance near 633 nm missed the measured one by 4 percentage points in the median, but by 19 to 28 in copper, TiN and AuAl₂, and in an earlier test by 38 in VN."}, "notes": ["The spectrum is that of independent particles, without local fields or spin–orbit coupling. The free electrons' damping isn't calculated, but taken as 0.1 eV. The transitions between bands are smeared by 0.1 eV, and their lifetimes, which would smooth peaks and dips, are left out.", "A reflectance is a flat surface's at normal incidence, and the colour is that of its mirror reflection in daylight. They and ε are means over polarisations. The film is free-standing and has that mean ε, and the sunlight is AM1.5G. The sphere is far smaller than the wavelength, and a value for a range is a mean over photon energy.", "r²SCAN puts the filled d bands of Au too high, so any transitions from them begin too low, in a true metal by some tenths of an eV.", "The lowest plasmon is taken as the first energy at which ε₁ rises through zero with an ε₂ under 2, or under 5 if that zero is sharp. The strongest peak of energy loss can lie far higher. Over 8 eV ε₁ often grazes zero, so the plasmon can be many eV wide, and another zero could have counted. Its energy hasn't been tested against measurement."], "structure": {"cell": {"a": 4.225, "c": 11.408}, "sites": [["Ca", "2g", 0, 0.5, 0.2566], ["Au", "1a", 0, 0, 0], ["Au", "2g", 0, 0.5, 0.6345], ["Zn", "1c", 0.5, 0.5, 0.5], ["Zn", "1d", 0, 0, 0.5], ["Zn", "2g", 0, 0.5, 0.8545], ["In", "1b", 0.5, 0.5, 0]], "relaxed_in": "r²SCAN", "starting_structure": "a calculated one from the Alexandria database"}, "values": {"unscreened_plasma_energy_of_free_electrons_eV": 5.74, "least_unscreened_plasma_energy_over_polarisations_eV": 3.93, "polarisation_of_plasmon_and_onset": "across c", "lowest_plasmon_eV": 10.51, "interband_onset_eV": null, "reflectance_percent": {"450 nm": 67, "550 nm": 75, "633 nm": 77, "650 nm": 76}, "permittivity_at_633_nm": {"ε1": -18, "ε2": 14}, "interband_ε2": {"0.5 eV": 71, "0.75 eV": 48, "1 eV": 35, "1.25 eV": 22, "1.5 eV": 26, "2 eV": 13, "3 eV": 4.8, "5 eV": 5.4}, "plasmonic_quality_−ε1/ε2_at_633_nm": 1.3, "colour_CIELAB": {"L*": 89, "a*": -1, "b*": 6, "C*": 6}, "sunlight_absorbed_by_an_opaque_piece_percent": 24, "daylight_through_a_10_nm_film_percent": 32, "width_of_hyperbolic_range_eV": 0.0, "absorption_of_a_small_sphere_in_water_um2_per_um3": {"400 to 700 nm": 25, "700 to 1350 nm": 3.4}, "mean_interband_ε2_from_800_to_2500_nm": 37}, "ground_state": {"method": "r²SCAN", "program": "dft", "energy_above_hull_meV_per_atom": 45, "magnetic_order": "none"}, "notes_on_the_results": {"notes": ["The free electrons' plasma energy is 5.74 eV (6.5 across c and 3.9 along c). The plasmon is given for light polarised across c, where the crystal conducts best. With the transitions between bands, the lowest plasmon lies at 10.51 eV, where that polarisation's ε₁ rises through zero and ε₂, with the free electrons' part, is 1.2.", "For light polarised across c, the ε₂ of the transitions between bands is already over 1 at 0.3 eV, the lowest energy that is looked at, so no onset is given. A clear window, in which it stays under 1 just above the plasmon, is looked for only where the plasmon lies under 5 eV.", "At 633 nm, depending on the polarisation, it reflects 76% across c and 78% along c, a contrast of 3 points by the unrounded values.", "The absorption of a small sphere of it in water has no strong, clear peak between 0.5 and 5 eV, but rises to 85 μm² per μm³ by 5 eV. The sphere's plasmon needs ε₁ near −3.5 and a small ε₂."]}, "run_times": {"this_property": ["r²SCAN single point with independent-particle optics (10 atoms, 300 k-points, 75-point k-mesh for the optics, 143 bands, k·p interpolation between the k-points): 90 s on 4 vCPUs (AMD EPYC)."]}}